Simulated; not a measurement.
{"formula": "Hf2ON2", "space_group": "C2/m", "property": "orbital make-up of the electronic states", "method": {"name": "r²SCAN, with Löwdin's projections of the states", "program": "our DFT code", "known_error": "In our tests on 61 crystals, our DFT code and VASP agreed within 0.05 eV on a centre and 1 point on a share nine times in ten, but another choice of orbitals often changes a share by 10 to 60% of itself, and typically moves a centre by 0.1 eV, or by 0.3 for an early metal's d and 0.7 for a metal's p."}, "notes": ["Our DFT code projects the states on free atoms' orbitals, made orthogonal by Löwdin's method, and our own script averages over energy, so counts and shares are approximate.", "A shell's centre is the mean energy of the middle 80% of its filled states, over all its element's atoms, and its marks are the means around their 10% and 90% points. Its count includes its share of the bonds, so a formally empty shell has one too.", "What a shell has below the lowest energy that is counted, as in the 2s bands of N, O and F, is left out, so its count can be short.", "Energies are from the valence-band top, and states are counted down to −12 eV. A shell may have gaps between its marks, so its centre is a mean and needn't be a level. Weight in a distant band can pull a mark far out, and the centre too.", "The shares of the highest filled and the lowest empty state are means over any states that are degenerate with them. Those within 0.3 eV can differ, since a flatter band nearby can outweigh that state.", "The rest of the states lies in shells that aren't named, such as most elements' outer s, or in no orbital, as between the atoms. Most metals' empty p shells aren't projected on, so their neighbours' counts and shares take in part of that weight.", "These states are calculated without spin–orbit coupling, which would split Hf 5d.", "The remaining notes are on the crystal's structure and ground state.", "The gap in r²SCAN is typically 20 to 30% too narrow, by our tests."], "structure": {"cell": {"a": 13.641, "b": 3.25, "c": 8.151, "beta": 100.35}, "sites": [["Hf", "4i", 0.13, 0, 0.4746], ["Hf", "4i", 0.1951, 0, 0.1313], ["Hf", "4i", 0.4689, 0, 0.1918], ["O", "2a", 0, 0, 0], ["O", "4i", 0.2889, 0, 0.3828], ["N", "4i", 0.0366, 0, 0.6568], ["N", "4i", 0.328, 0, 0.0362], ["N", "4i", 0.3741, 0, 0.7147]], "relaxed_in": "r²SCAN", "starting_structure": "a calculated one from the Materials Project"}, "values": {"filled_shells": {"Hf 5d": {"electrons_per_atom": 1.9, "centre_eV": -3.39, "lower_mark_eV": -5.2, "upper_mark_eV": -1.2}, "O 2p": {"electrons_per_atom": 5.0, "centre_eV": -3.71, "lower_mark_eV": -5.2, "upper_mark_eV": -1.4}, "N 2p": {"electrons_per_atom": 4.2, "centre_eV": -2.34, "lower_mark_eV": -4.6, "upper_mark_eV": -0.6}}, "shares_within_0.3_eV_of_the_valence_band_top_percent": {"N 2p": 78, "O 2p": 9, "Hf 5d": 8, "the rest": 4}, "shares_within_0.3_eV_of_the_conduction_band_bottom_percent": {"Hf 5d": 76, "N 2p": 13, "O 2p": 4, "the rest": 7}, "shares_of_the_highest_filled_state_percent": {"N 2p": 82, "O 2p": 10, "Hf 5d": 4, "the rest": 5}, "shares_of_the_lowest_empty_state_percent": {"Hf 5d": 68, "N 2p": 18, "O 2p": 1, "the rest": 12}}, "ground_state": {"method": "r²SCAN", "program": "our DFT code", "energy_above_hull_meV_per_atom": 70, "magnetic_order": "none"}, "notes_on_the_results": {"notes": ["The remaining notes are on the crystal's structure and ground state.", "The crystal lies 70 meV per atom above another structure of this formula, one from the Materials Project in space group P1."]}, "run_times": {"this_property": ["Our DFT code, r²SCAN single point with density of states (15 atoms, 192 k-points, 2,268-point k-mesh for the density of states): 66 s on 16 vCPUs (AMD EPYC)."]}}